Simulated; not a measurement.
{"formula": "LiSr2AgO4", "space_group": "P4/mmm", "property": "refractive index and optical absorption", "method": {"name": "r²SCAN by independent particles, moved to HSE06's gap, without excitons, local fields, phonons or spin–orbit coupling", "program": "dft", "known_error": "In our tests on 54 crystals with direct gaps over 1.2 eV, it missed the refractive index measured below the gap by 3% on average, while Abbe numbers were about a quarter too high, and absorption near the edge was often only half the measured."}, "notes": ["The onsets share the error of HSE06's gap. In our one test on a compound with trivalent Cu, Ag or Au, the mixed-valent AgO, HSE06's gap was a few tenths of an eV narrower than the measured one, though it often overstates other metals' gaps between d levels.", "The remaining notes are on the crystal's structure and ground state.", "In our tests on oxides and fluorides of Cu or Ag that is beyond divalent, the gap in r²SCAN was typically 45 to 65% narrower than HSE06's, which may itself be too wide."], "caution": "Some of these results are doubtful; see the notes after them.", "structure": {"cell": {"a": 5.711, "c": 3.395}, "sites": [["Li", "1a", 0, 0, 0], ["Ag", "1c", 0.5, 0.5, 0], ["Sr", "2e", 0, 0.5, 0.5], ["O", "4j", 0.2514, 0.2514, 0]], "relaxed_in": "r²SCAN", "starting_structure": "a calculated one, made by putting other elements into a structure from the Materials Project or the Crystallography Open Database and relaxing it with the learned potential PET-OMat"}, "values": {"refractive_index_at_long_wavelengths": 2.12, "electronic_permittivity": 4.49, "refractive_index_at_589_nm": 2.24, "refractive_index_at_589_nm_by_polarisation": {"across c": 2.41, "along c": 1.88}, "birefringence_at_long_wavelengths": 0.394, "birefringence_at_589_nm": 0.524, "abbe_number": null, "onset_of_direct_absorption_at_1_per_μm_eV": 3.09, "onset_above_band_gap_eV": 0.89, "onset_of_direct_absorption_at_10_per_μm_eV": 3.41, "direct_absorption_at_589_nm_per_μm": 0, "efficiency_of_an_ideal_solar_cell_0.5_μm_thick_by_direct_absorption_percent": 3.9}, "ground_state": {"method": "r²SCAN", "program": "dft", "energy_above_hull_meV_per_atom": 0, "magnetic_order": "none"}, "notes_on_the_results": {"notes": ["Every transition is moved up by 1.23 eV, which makes the least direct gap 2.32 eV, as in HSE06. The band gap in HSE06 is 2.21 eV, and without phonons nothing is absorbed between the two.", "The transition across r²SCAN's least direct gap, at M, is forbidden or nearly so: its Kane energy 2|p|²/m is under 0.01 eV. The first transition at that point whose mean Kane energy is 1 eV or more lies 2.46 eV higher.", "Direct absorption that is under 1 per μm, but can still matter in a thick piece, begins at the least direct gap of 2.32 eV.", "Some polarisation reaches 1 per μm at 3.04 eV, and at 3.76 eV all of them do, a spread of 0.72 eV. By axis, it is first reached at 3.04 eV across c and 3.76 eV along c.", "Up to 9 eV, the mean ε₂, smoothed by 0.1 eV, has peaks of 5.0 at 3.7 eV, 7.8 at 4.8 eV and 2.4 at 7.7 eV.", "The mean index rises by 0.1221 from 656 to 486 nm, for an Abbe number of 10.2, which doesn't count, since the crystal absorbs at or near those wavelengths.", "Sunlight (AM1.5G) offers 10.5 mA/cm² above the band gap of 2.21 eV, of which a film 500 nm thick on a mirror, with no reflection at its front, absorbs 2.2 by direct transitions. With only the radiative loss of a perfect absorber with that gap, a film's efficiency would be 3.9%. That is as uncertain as the absorption near the edge.", "The shift exceeds the gap that it corrects, so the strength of the absorption near the edge is uncertain.", "In hindsight, the test on AgO probably shows no error of HSE06's."]}, "run_times": {"this_property": ["HSE06 single point (8 atoms, 128 k-points): 8 s on 16 vCPUs (Intel Xeon).", "r²SCAN single point with independent-particle optics (8 atoms, 144 k-points, 36-point k-mesh for the optics, 68 bands, k·p interpolation between the k-points): 29 s on 4 vCPUs (Intel Xeon).", "r²SCAN single point with independent-particle optics (8 atoms, 144 k-points, 1 k-point for the optics, 21 empty bands): 10 s on 4 vCPUs (Intel Xeon).", "Together these used 4.7 vCPU-minutes."]}}